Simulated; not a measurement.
{"material": "amorphous Sn₇₁Ga₁₆Zn₁₃ oxide", "nominal_atomic_percent": {"Ga": 5.73, "O": 64.16, "Sn": 25.45, "Zn": 4.66}, "how_its_cells_were_made": "The learned potential PET-MAD-S 1.6 cooled 6 melts of about 102 atoms (starting temperature 3100 to 3700 K) at 68 to 81 K/ps, with its pressure corrected to DFT's, to 45% of their starting temperature, and then to 300 K in a few ps. VASP, in r²SCAN+rVV10 without spin, then relaxed each glass's atoms and volume at 0 K. Springs kept the hot anions from pairing. So fast a quench leaves more disorder than a real glass has, and the composition may really crystallise or unmix.", "cell": "Number 1 of 6. One cell's values scatter about the glass's.", "atoms_in_the_cell": {"Ga": 6, "O": 66, "Sn": 26, "Zn": 5}, "structure": {"method": "A learned potential's quench, last relaxed in r²SCAN+rVV10 by our DFT code.", "cubic_cell_side_angstrom": 10.863, "positions_angstrom": {"Ga": [[3.27, 7.99, 3.08], [2.06, 1.1, 5.97], [3.54, 5.3, 1.03], [4.04, 2.32, 0.93], [0.93, 3.21, 1.27], [8.89, 10.22, 0.84]], "O": [[9.67, 4.3, 6.46], [3.99, 0.31, 6.39], [10.07, 5.21, 3.28], [7.18, 4.98, 3.63], [8.65, 9.32, 8.19], [3.34, 0.72, 1.89], [3.57, 7.35, 9.79], [10.65, 9.91, 1.33], [0.57, 5.08, 8.56], [5.0, 2.28, 8.26], [2.79, 3.58, 1.7], [10.69, 8.4, 6.3], [9.19, 0.25, 6.42], [2.66, 6.42, 2.19], [0.91, 1.48, 0.54], [6.51, 7.56, 10.28], [4.92, 6.32, 5.61], [2.08, 2.12, 7.55], [8.78, 0.65, 10.38], [5.69, 3.07, 2.76], [3.13, 4.89, 7.62], [6.86, 7.76, 3.5], [5.84, 2.13, 5.35], [0.2, 10.53, 8.72], [8.65, 0.62, 2.37], [0.27, 2.08, 5.69], [2.97, 1.47, 4.38], [8.51, 6.92, 5.55], [4.3, 9.17, 4.35], [4.91, 8.66, 7.39], [6.11, 0.25, 3.32], [6.93, 9.52, 5.53], [6.69, 0.32, 7.7], [0.52, 6.63, 0.52], [10.73, 2.25, 8.9], [6.81, 4.23, 6.47], [4.55, 8.62, 1.71], [1.87, 9.17, 2.82], [1.56, 10.16, 5.87], [5.18, 9.81, 9.84], [4.99, 3.85, 0.29], [7.31, 9.46, 1.43], [3.19, 2.1, 10.1], [8.91, 5.92, 8.96], [9.26, 9.7, 4.34], [2.74, 10.44, 8.53], [2.73, 4.87, 10.26], [7.07, 7.19, 7.65], [8.3, 2.44, 8.33], [10.38, 3.91, 0.44], [2.16, 9.88, 0.24], [5.5, 1.07, 0.69], [2.12, 7.3, 4.52], [7.9, 6.27, 1.47], [0.82, 7.9, 9.09], [1.27, 4.52, 5.6], [0.73, 2.96, 3.1], [5.58, 5.22, 8.85], [3.8, 4.38, 4.59], [8.79, 2.59, 4.27], [9.34, 8.55, 10.71], [5.22, 6.0, 1.63], [0.49, 0.19, 3.72], [7.74, 3.07, 0.94], [10.31, 7.7, 3.21], [2.38, 7.35, 7.15]], "Sn": [[5.56, 8.14, 5.51], [6.93, 1.56, 2.02], [0.54, 3.49, 7.36], [1.36, 9.14, 7.58], [9.16, 0.55, 8.41], [0.59, 8.91, 4.4], [6.35, 7.7, 1.45], [8.24, 7.76, 9.33], [4.18, 3.83, 9.15], [2.87, 5.85, 5.77], [8.75, 9.03, 6.21], [4.21, 10.23, 0.59], [4.68, 0.46, 4.59], [2.14, 6.27, 8.89], [6.67, 2.27, 7.23], [8.21, 5.54, 7.06], [9.66, 0.86, 4.5], [5.22, 7.16, 8.75], [8.59, 6.56, 3.49], [5.76, 4.06, 4.68], [10.43, 3.77, 4.55], [0.53, 8.54, 0.08], [1.57, 1.1, 9.36], [6.63, 4.58, 1.57], [1.4, 0.1, 1.95], [4.8, 10.65, 8.11]], "Zn": [[7.47, 9.7, 3.44], [2.58, 3.23, 3.69], [0.71, 6.34, 2.48], [10.38, 5.42, 10.2], [9.21, 2.6, 10.48]]}}, "density": {"method": "The volume that VASP's r²SCAN+rVV10 gave after the learned potential's quench.", "known_error": "It was 4% from the measured density (root mean square) in 45 oxide glasses and dense films.", "g_per_cm3": 6.33}, "thermal_conductivity": {"method": "Calculated by the harmonic theory of Allen and Feldman, in r²SCAN+rVV10 without spin, by our plane-wave PAW DFT code. That relaxed the cell's atoms again at its volume, to 0.003 eV/Å, and found its force constants by perturbation theory, at 500 eV and Γ. They were interpolated to 4×4×4 wavevectors, with the long-ranged forces of the Born charges. A mode's diffusivity sums its couplings to the others by the heat flux, and we gave that sum's delta function a Gaussian's standard deviation of 1 meV, which is four spacings of the lower half of the modes. The modes have Bose–Einstein statistics, and the structure is frozen at every temperature. Anharmonicity, the long free paths of sound waves, any electrons' heat and a film's interfaces are left out.", "known_error": "It usually reads low, and it failed its check on films. For about 55 bulk oxide glasses at room temperature, it gave a median 0.8 of the measured value, and 0.65 to 1.1 for eight in ten. About a quarter of those were measured as diffusivities, which we multiplied by our own heat capacities. For 19 oxide and nitride films the median was 0.8 too, but that range was 0.5 to 1.6, and it predicted the changes between one laboratory's films no better than assuming none. In–Zn and In–Ga–Zn oxides read 0.45 to 0.75, and no oxide of Hf or Zr could be checked. Other temperatures are nearly unchecked, and the cold values can be much lower still, as Si₃N₄'s was at 100 K.", "at_300_k_w_per_m_k": 0.845, "along_x_y_and_z_at_300_k_w_per_m_k": [0.788, 0.909, 0.839], "by_temperature_w_per_m_k": {"100 K": 0.46, "150 K": 0.612, "200 K": 0.718, "250 K": 0.793, "300 K": 0.845, "400 K": 0.91, "500 K": 0.945, "600 K": 0.966}}, "dielectric_response": {"method": "Perturbation theory in r²SCAN+rVV10 by our DFT code, on a shifted 2×2×2 mesh, with the ions' part from the harmonic modes at Γ. One soft mode can dominate that part in a cell.", "known_error": "These weren't themselves checked against measurements. In 356 oxide cells both constants were a median 2% above those of a method in VASP, whose static constant erred by about 25% against measured oxides. That one was 1.6 to 1.8 times too high for five of nine films with much La or Zr, and only 0.4 to 0.6 of the four highest measured constants, those of Nb₂O₅, SrTa₂O₆, LaLuO₃ and a bismuth borate.", "electronic_dielectric_constant": 4.26, "static_dielectric_constant": 16.2, "mean_born_charges_e": {"Ga": 3.11, "O": -2.06, "Sn": 4.07, "Zn": 2.26}}, "run_times": ["r²SCAN+rVV10 relaxation, perturbation theory with a field and Allen–Feldman sums in our DFT code (103 atoms): 532 s on 16 vCPUs (AMD EPYC)."]}